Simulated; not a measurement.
{"formula": "C8H3Cl3N2O2", "space_group": "P-1", "property": "orbital make-up of the electronic states", "method": {"name": "r²SCAN+rVV10, with Löwdin's projections of the states", "program": "our DFT code", "known_error": "In our tests on 61 crystals, our DFT code and VASP agreed within 0.05 eV on a centre and 1 point on a share nine times in ten, but another choice of orbitals often changes a share by 10 to 60% of itself, and typically moves a centre by 0.1 eV, or by 0.3 for an early metal's d and 0.7 for a metal's p."}, "notes": ["Our DFT code projects the states on free atoms' orbitals, made orthogonal by Löwdin's method, and our own script averages over energy, so counts and shares are approximate.", "A shell's centre is the mean energy of the middle 80% of its filled states, over all its element's atoms, and its marks are the means around their 10% and 90% points. Its count includes its share of the bonds, so a formally empty shell has one too.", "Energies are from the valence-band top, and states are counted down to −12 eV. A shell may have gaps between its marks, so its centre is a mean and needn't be a level. Weight in a distant band can pull a mark far out, and the centre too.", "The shares of the highest filled and the lowest empty state are means over any states that are degenerate with them. Those within 0.3 eV can differ, since a flatter band nearby can outweigh that state.", "The rest of the states lies in shells that aren't named, such as most elements' outer s, or in no orbital, as between the atoms.", "The remaining notes are on the crystal's structure and ground state.", "In a crystal of molecules, the gap in r²SCAN+rVV10 was typically 35 to 45% narrower than by G₀W₀ in our tests."], "caution": "Some of these results are doubtful; see the notes after them.", "structure": {"cell": {"a": 6.202, "b": 8.972, "c": 9.235, "alpha": 109.46, "beta": 95.89, "gamma": 103.59}, "sites": [["C", "2i", 0.0096, 0.2017, 0.2432], ["C", "2i", 0.0695, 0.4952, 0.7209], ["C", "2i", 0.0971, 0.4606, 0.2002], ["C", "2i", 0.1387, 0.3083, 0.1821], ["C", "2i", 0.1633, 0.7587, 0.6799], ["C", "2i", 0.1961, 0.6016, 0.6578], ["C", "2i", 0.3074, 0.2625, 0.1002], ["C", "2i", 0.315, 0.8636, 0.6142], ["H", "2i", 0.3346, 0.0852, 0.7834], ["H", "2i", 0.4005, 0.6307, 0.5272], ["H", "2i", 0.4658, 0.094, 0.6261], ["O", "2i", 0.3469, 0.5498, 0.579], ["O", "2i", 0.3978, 0.7941, 0.5005], ["N", "2i", 0.3654, 0.0266, 0.6768], ["N", "2i", 0.4421, 0.2225, 0.0302], ["Cl", "2i", 0.0871, 0.0253, 0.2258], ["Cl", "2i", 0.1277, 0.3122, 0.6952], ["Cl", "2i", 0.2571, 0.5877, 0.1248]], "relaxed_in": "r²SCAN+rVV10", "starting_structure": "a measured one from the Crystallography Open Database"}, "values": {"filled_shells": {"C 2p": {"electrons_per_atom": 2.4, "centre_eV": -5.62, "lower_mark_eV": -10.2, "upper_mark_eV": -1.2}, "H 1s": {"electrons_per_atom": 0.5, "centre_eV": -8.04, "lower_mark_eV": -10.7, "upper_mark_eV": -4.9}, "O 2p": {"electrons_per_atom": 4.7, "centre_eV": -4.14, "lower_mark_eV": -8.7, "upper_mark_eV": -1.0}, "N 2p": {"electrons_per_atom": 3.8, "centre_eV": -4.34, "lower_mark_eV": -9.1, "upper_mark_eV": -1.1}, "Cl 3p": {"electrons_per_atom": 5.0, "centre_eV": -3.31, "lower_mark_eV": -6.7, "upper_mark_eV": -1.4}}, "shares_within_0.3_eV_of_the_valence_band_top_percent": {"C 2p": 54, "Cl 3p": 20, "O 2p": 16, "N 2p": 9, "the rest": 1}, "shares_within_0.3_eV_of_the_conduction_band_bottom_percent": {"C 2p": 72, "N 2p": 9, "O 2p": 8, "Cl 3p": 6, "the rest": 5}, "shares_of_the_highest_filled_state_percent": {"C 2p": 58, "Cl 3p": 18, "O 2p": 13, "N 2p": 10, "the rest": 2}, "shares_of_the_lowest_empty_state_percent": {"C 2p": 72, "O 2p": 10, "N 2p": 9, "Cl 3p": 4, "the rest": 5}}, "ground_state": {"method": "r²SCAN+rVV10", "program": "our DFT code", "energy_above_hull_meV_per_atom": 217, "magnetic_order": "none"}, "notes_on_the_results": {"notes": ["What a shell has below the lowest energy that is counted, as in the 2s bands of N, O and F, is left out, so its count can be short. That limit may run through a band here, so the marks and centres of C 2p and H 1s may depend on it."]}, "run_times": {"this_property": ["Our DFT code, r²SCAN+rVV10 single point with density of states (36 atoms, 45 k-points, 490-point k-mesh for the density of states): 82 s on 16 vCPUs (AMD EPYC)."]}}